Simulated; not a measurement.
{"formula": "KFeCl4", "space_group": "Pnna", "property": "band gap", "method": {"name": "HSE06, without phonons or spin–orbit coupling", "program": "dft", "known_error": "In our tests on 44 magnetic insulators of 3d metals, HSE06 missed the measured gap, mostly an edge of absorption, by 0.7 eV on average, and was usually too wide."}, "notes": ["Excitations within a partly filled d shell can absorb light far below this gap.", "Coordinates of k are in the reciprocal axes of the conventional cell.", "The remaining notes are on the crystal's structure and ground state.", "r²SCAN+U+rVV10 can choose the wrong magnetic order, or give one to a crystal that really has none."], "structure": {"cell": {"a": 7.296, "b": 9.642, "c": 9.531}, "sites": [["K", "4d", 0.1787, 0.25, 0.25], ["Fe", "4c", 0.25, 0, 0.6838], ["Cl", "8e", 0.0086, 0.0455, 0.8165], ["Cl", "8e", 0.1675, 0.679, 0.9468]], "relaxed_in": "r²SCAN+U+rVV10 (U = 2.5 eV on Fe)", "starting_structure": "a calculated one from the Materials Project"}, "values": {"band_gap_eV": 3.76, "gap_type": "indirect, but nearly direct", "valence_top_at": "zone-boundary point k = (0.5, 0, 0)", "conduction_bottom_at": "Γ", "least_direct_gap_eV": 3.77, "least_direct_gap_at": "zone-boundary point k = (0.5, 0, 0)", "sizes_of_the_largest_moments_within_atomic_spheres_μB": {"Fe": 3.95, "Cl": 0.14}}, "ground_state": {"method": "r²SCAN+U+rVV10", "program": "dft", "energy_above_hull_meV_per_atom": 0, "band_gap_eV": 2.87, "magnetic_order": "antiferromagnetic"}, "notes_on_the_results": {"notes": ["The remaining notes are on the crystal's structure and ground state.", "The crystal's relaxation began in space group P2_1 with 24 atoms in the primitive cell, and ended within 0.03 Å of the higher symmetry of space group Pnna."]}, "run_times": {"this_property": ["HSE06 single point with band energies (24 atoms, 12 k-points, bands at 7 k-points, spin-polarised): 65 s on 32 vCPUs (AMD EPYC)."]}}